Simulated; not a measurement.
{"formula": "Tl2Ac2PaS6", "space_group": "C2/m", "property": "effective masses", "method": {"name": "r²SCAN+rVV10 without spin–orbit coupling or phonons, as the bare bands' conductivity masses, averaged over each edge's carriers at 300 K", "program": "The DFT code and BoltzTraP2 26.3.1"}, "notes": ["A carrier's mass is the harmonic mean over directions.", "The distance to the next band is the least at one k-point, among the states within 0.1 eV of the edge.", "A density-of-states mass is that of one band with both spins which would hold as many carriers.", "The moments are held in their order, which a real crystal may have lost at 300 K. Another order, even of nearly the same energy, can halve or double a heavy mass.", "Values are capped at 50 mₑ. A heavier mass is only rough, and the interpolation's noise can make it far too light.", "In reality an actinide's 5f bands are much changed by spin–orbit coupling and by correlation, which are left out, so the figures for any edge that is made of them are only a rough guide.", "Coordinates of k are in the reciprocal axes of the conventional cell.", "The remaining notes are on the crystal's structure and ground state.", "Few compounds of Pa have been made, so a missing competing phase is likelier than usual.", "A partly filled 5f shell has several states in r²SCAN, and a calculation can end in one that is up to 0.1 eV per atom above the lowest, with another gap and another ranking of the magnetic orders.", "r²SCAN puts the filled 5f levels of protactinium too high and the empty ones too low, so the real gap may be much wider than r²SCAN's.", "With spin–orbit coupling a gap in r²SCAN+rVV10 is usually too narrow, so it needn't be nearer the real one than the gap without.", "r²SCAN+rVV10 can choose the wrong magnetic order, or give one to a crystal that really has none."], "caution": "Some of these results are doubtful; see the notes after them.", "structure": {"cell": {"a": 7.514, "b": 12.873, "c": 7.669, "beta": 108.98}, "sites": [["Tl", "4g", 0, 0.1677, 0], ["Ac", "4h", 0, 0.3347, 0.5], ["Pa", "2c", 0, 0, 0.5], ["S", "4i", 0.2338, 0, 0.2891], ["S", "8j", 0.2221, 0.1564, 0.7038]], "relaxed_in": "r²SCAN+rVV10", "starting_structure": "a calculated one from the Alexandria database"}, "values": {"electron_mass_mₑ": 2.7, "electron_masses_by_direction_mₑ": {"along b": 2.0, "at 9° from a": 2.2, "at 9° from the normal to the ab plane": 6.5}, "electron_density_of_states_mass_mₑ": 2.6, "effective_density_of_conduction_states_at_300_K_per_cm3": 1.1e+20, "conduction_bottom_at": "zone-boundary point k = (0, 1, 0.5)", "distance_to_the_next_conduction_band_of_its_spin_eV": 0.0, "distance_to_the_conduction_bottom_of_the_other_spin_eV": 0.14, "hole_mass_mₑ": 43, "hole_masses_by_direction_mₑ": {"along b": 32, "at 6° from a": 32, "at 6° from the normal to the ab plane": "over 50"}, "hole_density_of_states_mass_mₑ": 10, "effective_density_of_valence_states_at_300_K_per_cm3": 8.1e+20, "valence_top_at": "Γ", "distance_to_the_next_valence_band_of_its_spin_eV": 1.76, "distance_to_the_valence_top_of_the_other_spin_eV": 1.7}, "ground_state": {"method": "r²SCAN+rVV10", "program": "dft", "energy_above_hull_meV_per_atom": 120, "magnetic_order": "ferromagnetic", "kind_of_order_is_decided_in_this_method": false}, "notes_on_the_results": {"notes": ["Holes, whose edge lies at Γ: 31.5 mₑ along b, 32.4 at 6° from a and 140 at 6° from the normal to the ab plane, with a harmonic mean of 42.8. Their density-of-states mass, that of one band with both spins which would hold as many carriers as all their valleys do, is 10.2 mₑ. At the edge's own wavevector, the next band of its spin lies 2.45 eV lower. Among the states within 0.1 eV of the edge, that vertical distance falls to about 1.76 eV. The other spin's edge lies about 1.70 eV lower.", "HSE06 puts the conduction bottom near k = (0.67, 0, −0.33), so the electrons' masses may differ from these.", "The gap of these bands, 0.75 eV, is well under HSE06's, 2.26, so their edges may be other states than the real ones, or have other shapes.", "The remaining notes are on the crystal's structure and ground state.", "The ground state's moments on protactinium are the spins alone, without the orbital moments that spin–orbit coupling brings. The real moments on protactinium, and their order, may be quite different, or they may vanish.", "The magnetic order is undecided, since the lowest states are too close to rank with confidence."], "on_the_method": {"known_error": "We have no test on magnets or on bands as narrow as its holes', whose masses depend strongly on the functional, and whose real carriers often hop as small polarons."}}, "run_times": {"this_property": ["r²SCAN+rVV10 single point with band energies, 5 runs (11 atoms, 120 k-points, spin-polarised): from 93 s (bands at 53 k-points) to 2.9 min (bands at 320 k-points) on 16 vCPUs (Intel Xeon), summing to 12 min.", "BoltzTraP2, band interpolation and Boltzmann transport (11 atoms, 7 bands, 576 irreducible k-points): 7 s on 4 vCPUs (AMD EPYC).", "Together these used 3.2 vCPU-hours."]}}